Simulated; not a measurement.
{"formula": "Rb3Ce2ScSe6", "space_group": "C2/m", "property": "effective masses", "method": {"name": "r²SCAN+rVV10 without spin–orbit coupling or phonons, as the bare bands' conductivity masses, averaged over each edge's carriers at 300 K", "program": "The DFT code and BoltzTraP2 26.3.1", "known_error": "We have no test on magnets or on bands as narrow as its holes', whose masses depend strongly on the functional, and whose real carriers often hop as small polarons."}, "notes": ["A carrier's mass is the harmonic mean over directions.", "The distance to the next band is the least at one k-point, among the states within 0.1 eV of the edge.", "The moments are held in their order, which a real crystal may have lost at 300 K. Another order, even of nearly the same energy, can halve or double a heavy mass.", "Values are capped at 50 mₑ. A heavier mass is only rough, and the interpolation's noise can make it far too light.", "Coordinates of k are in the reciprocal axes of the conventional cell.", "The remaining notes are on the crystal's structure and ground state.", "r²SCAN leaves the 4f electron of trivalent Ce at the Fermi level, which can make an insulator a metal. A partly filled 4f shell has several states in r²SCAN, and a calculation can end in one that is up to 0.1 eV per atom above the lowest.", "r²SCAN+rVV10 can choose the wrong magnetic order, or give one to a crystal that really has none."], "caution": "Some of these results are doubtful; see the notes after them.", "structure": {"cell": {"a": 7.387, "b": 12.794, "c": 8.251, "beta": 107.42}, "sites": [["Rb", "2a", 0, 0, 0], ["Rb", "4g", 0, 0.329, 0], ["Ce", "4h", 0, 0.1662, 0.5], ["Sc", "2d", 0, 0.5, 0.5], ["Se", "4i", 0.2539, 0, 0.6986], ["Se", "8j", 0.2219, 0.3437, 0.6968]], "relaxed_in": "r²SCAN+rVV10", "starting_structure": "a calculated one from the Alexandria database"}, "values": {"electron_mass_mₑ": 1.1, "electron_masses_by_direction_mₑ": {"at 16° from [101]": 1.0, "along b": 1.0, "at 9° from [10−1]": 1.2}, "electron_density_of_states_mass_mₑ": 1.8, "effective_density_of_conduction_states_at_300_K_per_cm3": 5.9e+19, "conduction_bottom_at": "zone-boundary point k = (0, 1, 0)", "distance_to_the_next_conduction_band_of_its_spin_eV": 0.09, "hole_mass_mₑ": "over 50", "hole_masses_by_direction_mₑ": {"at 10° from [10−1]": "over 50", "along b": "over 50", "at 16° from [101]": "over 50"}, "hole_density_of_states_mass_mₑ": 32, "effective_density_of_valence_states_at_300_K_per_cm3": 4.6e+21, "valence_top_at": "zone-boundary point k = (0, 1, 0)", "distance_to_the_next_valence_band_of_its_spin_eV": 1.47}, "ground_state": {"method": "r²SCAN+rVV10", "program": "dft", "energy_above_hull_meV_per_atom": 19, "magnetic_order": "antiferromagnetic", "kind_of_order_is_decided_in_this_method": false}, "notes_on_the_results": {"notes": ["Holes, whose edge lies at the zone-boundary point k = (0, 1, 0): 1700 mₑ at 10° from [10−1], 2400 along b and 2700 at 16° from [101], with a harmonic mean of 2200. Their density-of-states mass, with all bands and valleys, is 32.4 mₑ. At the edge's own wavevector, the next band of its spin lies 1.76 eV lower. Among the states within 0.1 eV of the edge, that vertical distance falls to about 1.47 eV.", "HSE06 puts the valence top at Γ, so the holes' masses may differ from these.", "The gap of these bands, 0.84 eV, is well under HSE06's, 2.79, so their edges may be other states than the real ones, or have other shapes.", "The conduction band may be cerium's 4f, which r²SCAN misplaces.", "The remaining notes are on the crystal's structure and ground state.", "The magnetic order is undecided, since the lowest states are too close to rank with confidence.", "The gap depends on the order: in r²SCAN+rVV10 and on the same k-points, another state, with a net moment of 2.0 μB per formula unit, has a gap that is 0.09 eV narrower.", "Beside the open 4f shell of trivalent Ce, the gap in r²SCAN+rVV10 usually opens at the 4f levels, and one of this size was typically a third of HSE06's in our tests."]}, "run_times": {"this_property": ["r²SCAN+rVV10 single point with band energies, 5 runs (12 atoms, 5×5×5 k-mesh, spin-polarised): from 2.6 min (bands at 320 k-points) to 6.2 min (bands at 267 k-points) on 16 vCPUs, summing to 22 min.", "BoltzTraP2, band interpolation and Boltzmann transport (12 atoms, 14 bands, 518 irreducible k-points): 7 s on 4 vCPUs (Intel Xeon).", "Together these used 5.9 vCPU-hours."]}}